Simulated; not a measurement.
{"formula": "BAs", "space_group": "F-43m", "property": "relaxed structure and ground state", "method": {"name": "BLYP", "program": "dft", "in_general": "The crystal is relaxed with density functional theory in a plane-wave PAW code, using BLYP, a GGA functional, with spin. DFT starts from a learned potential's guess (PET-MAD or PET-OMat) where that lies near the starting structure, and from the starting structure too where the guess goes far. A few collinear magnetic orders are tried wherever a moment survives, and the relaxation keeps the starting symmetry unless such an order lowers it. All this is at 0 K, for perfectly ordered crystals, without zero-point energy, spin–orbit coupling, a Hubbard U or long-range dispersion forces."}, "values": {"volume_Å3_per_atom": 14.45, "density_g_per_cm3": 4.93, "formation_energy_eV_per_atom": 0.034, "band_gap_eV": 1.45, "least_direct_gap_eV": 3.29, "magnetic_order": "none"}, "structure": {"cell": {"a": 4.871}, "sites": [["B", "4a", 0, 0, 0], ["As", "4c", 0.25, 0.25, 0.25]], "relaxed_in": "BLYP", "starting_structure": "a measured one from the Crystallography Open Database", "before_relaxation": {"space_group": "F-43m", "cell": {"a": 4.777}, "sites": [["B", "4a", 0, 0, 0], ["As", "4c", 0.25, 0.25, 0.25]]}}, "measured": ["Measured at an unlisted temperature: a = 4.777 Å (Wyckoff, Crystal Structures, volume 1, 1963; COD 9008833). The relaxed volume is 6.0% larger."], "notes_on_the_results": {"notes": ["Relaxed BAs: space group F-43m, 2 atoms in the primitive cell, 14.45 Å³ per atom, 4.93 g/cm³", "Neighbours: B has 4 As at 2.11 Å. As has 4 B at 2.11 Å.", "Formation energy: 0.034 eV per atom, from α-rhombohedral B (space group R-3m) and grey As (space group R-3m).", "Magnetism: no moments survive from a start with parallel spins.", "Band gap (BLYP): 1.45 eV, indirect, from Γ to a point near k = (0.78, 0, 0). The least direct gap is 3.29 eV, at Γ. Here k is in the reciprocal axes of the conventional cell."]}, "run_times": {"this_calculation": ["BLYP single point, 2 runs (2 atoms): 1 s (7×7×7 k-mesh, spin-polarised) and 1 s (11×11×11 k-mesh) on 4 vCPUs (Intel Xeon).", "BLYP relaxation (2 atoms, 7×7×7 k-mesh, 5 steps): 7 s on 4 vCPUs (Intel Xeon).", "BLYP single point with band energies, 2 runs (2 atoms, 7×7×7 k-mesh): 1 s (bands at 73 k-points) and 1 s (bands at 8 k-points) on 4 vCPUs (Intel Xeon).", "Together these used 44 vCPU-seconds."]}}